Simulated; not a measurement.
{"formula": "BaMnGe2Cl8", "space_group": "P-1", "property": "relaxed structure and formation energy", "method": {"name": "r²SCAN+U+rVV10 (U = 1.7 eV on Mn)", "program": "dft", "known_error": "On oxides and halides with a U in our tests, it missed measured formation enthalpies by 0.03 eV per atom and volumes by 2% on average. Its competing phases and elements may have used any of our builds. Put on one zero, their energies agreed within 0.13 meV per atom in nine of ten, but about one magnetic run in fifty ended in another state."}, "notes": ["A learned potential took the relaxation's first steps, and DFT finished it. No distortion of lower symmetry was looked for, except any that an order of spins or orbitals brings, so the crystal may be unstable against one.", "The hull is built from a list of measured and predicted phases of these elements, in the same method. Most of those were relaxed by a learned potential and then loosely by DFT, which in a few left the potential's cell as it was.", "The energies of the metals with a U, and of O₂, F₂ and Cl₂, each have a shift that is fitted to measured formation enthalpies.", "A label such as Cl1 counts that element's sites, in the structure's order.", "The formation energy is relative to bcc Ba, Mn's fitted energy, diamond Ge and Cl₂'s fitted energy.", "Our list of phases has no other structure of this formula, so none was compared.", "In our tests on five chlorides and bromides, the gap in r²SCAN with a U was up to 1.5 eV too narrow.", "r²SCAN+U+rVV10 can choose the wrong magnetic order, or give one to a crystal that really has none."], "caution": "Some of these results are doubtful; see the notes after them.", "structure": {"cell": {"a": 5.705, "b": 7.313, "c": 8.251, "alpha": 81.71, "beta": 84.59, "gamma": 72.38}, "sites": [["Ba", "1a", 0, 0, 0], ["Mn", "1b", 0, 0, 0.5], ["Ge", "2i", 0.4012, 0.3475, 0.6736], ["Cl", "2i", 0.0023, 0.2903, 0.6682], ["Cl", "2i", 0.2078, 0.7518, 0.7165], ["Cl", "2i", 0.3743, 0.9975, 0.3184], ["Cl", "2i", 0.3875, 0.2935, 0.9567]], "relaxed_in": "r²SCAN+U+rVV10 (U = 1.7 eV on Mn)", "before_relaxation": {"source": "a calculated one from the Alexandria database", "space_group": "P-1", "cell": {"a": 5.973, "b": 7.657, "c": 8.365, "alpha": 82.38, "beta": 85.17, "gamma": 71.18}, "sites": [["Ba", "1a", 0, 0, 0], ["Mn", "1b", 0, 0, 0.5], ["Ge", "2i", 0.3887, 0.3433, 0.6827], ["Cl", "2i", 0.0156, 0.2761, 0.6702], ["Cl", "2i", 0.2071, 0.767, 0.7103], ["Cl", "2i", 0.3641, 0.9826, 0.3192], ["Cl", "2i", 0.3777, 0.2906, 0.9627]]}}, "values": {"formation_energy_eV_per_atom": -1.533, "energy_above_hull_meV_per_atom": 58, "band_gap_eV": 3.12, "gap_is_direct": false, "least_direct_gap_eV": 3.25, "density_g_per_cm3": 3.18, "volume_Å3_per_atom": 27.02, "magnetic_order": "ferromagnetic", "kind_of_order_is_decided_in_this_method": false, "net_moment_μB_per_formula_unit": 5.0, "dimensions_of_bonding": 2, "is_polar": false, "nearest_neighbours_Å": {"Ge–Cl": 2.31, "Mn–Cl": 2.46, "Ba–Cl": 3.09}, "neighbours": {"Ba": "10 Cl at 3.09 to 3.53 Å [2 more Cl at 4.23 Å]", "Mn": "6 Cl (2 at 2.46, 2 at 2.49 and 2 at 2.70 Å) [MnCl₆ octahedron, angles 82 to 98°]", "Ge": "4 Cl (3 at 2.31 to 2.45 and 1 at 2.89 Å) [GeCl₄, all to one side, with angles of 85 to 168°; 1 more Cl at 3.32 Å]", "Cl1 and Cl3": "1 Ge at 2.44 to 2.45 Å, 1 Mn at 2.49 to 2.70 Å (Ge–Cl–Mn 103 to 115°) and 1 Ba at 3.22 to 3.53 Å", "Cl2": "1 Mn at 2.46 Å, 1 Ge at 2.89 Å and 1 Ba at 3.09 Å", "Cl4": "1 Ge at 2.31 Å and 2 Ba at 3.48 and 3.52 Å"}, "shortest_distances_of_other_pairs_Å": {"Ge–Ge": 3.68, "Mn–Ge": 3.88}, "lowest_mixture_of_other_formulas": [{"formula": "GeCl4", "space_group": "P2_1/c", "share_of_atoms": 0.417, "formation_energy_eV_per_atom": -1.065, "structure_is_from": "the Materials Project"}, {"formula": "BaCl2", "space_group": "Pnma", "share_of_atoms": 0.25, "formation_energy_eV_per_atom": -2.955, "structure_is_from": "the Materials Project"}, {"formula": "MnCl2", "space_group": "R-3m", "share_of_atoms": 0.25, "formation_energy_eV_per_atom": -1.635, "structure_is_from": "the Materials Project"}, {"formula": "Ge", "share_of_atoms": 0.083}], "energy_above_that_mixture_meV_per_atom": 58}, "notes_on_the_results": {"notes": ["Another state ties with parallel spins, which are shown by convention.", "The lowest orders that were compared lie within 1 meV per magnetic atom of each other, so in this method the crystal would order only below about 10 K, if at all, unless other pairs of spins couple more strongly.", "Through its 10 Cl, Ba shares faces with 2 Mn, edges with 2 Ba and 4 Ge, and corners with 2 Ge. Through its 6 Cl, Mn shares faces with 2 Ba, and corners with 6 Ge. Through its 4 Cl, Ge shares edges with 2 Ba, and corners with 1 Ba and 3 Mn.", "The strongest bonds, judged by their lengths, form layers, and the shortest contact between those is Ge–Cl at 2.89 Å.", "The magnetic order is undecided, since the lowest states are too close to rank with confidence.", "The gap depends on the order: in r²SCAN+U+rVV10 and on the same k-points, another state, with opposed spins and no net moment, has a gap that is 0.05 eV wider.", "Occupations of the d shells' natural orbitals, out of 1 for each spin, with U = 1.7 eV on Mn: Mn, majority 1.00 × 3, 0.99 × 2 and minority 0.12, 0.07, 0.03 × 2, 0.02.", "The band gap runs from the top of the valence bands at a point near k = (0.35, 0.16, 0.41) in the majority spin to the bottom of the conduction bands at the zone-boundary point k = (0.5, 0, 0) in the other. The least direct gap within one spin lies at the zone-boundary point k = (0.5, 0, 0). Here k is in the reciprocal axes of the conventional cell."]}, "run_times": {"relaxation_and_ground_state": ["The learned potential PET-OMat, first guess at the structure, which DFT may not use (12 atoms): 9 s on 4 vCPUs (Intel Xeon).", "r²SCAN+U+rVV10 single point, 14 runs (spin-polarised): from 5 s (12 atoms, 36 k-points, light settings) to 37 s (24 atoms, 24 k-points, light settings) on 16 vCPUs, summing to 2.5 min.", "r²SCAN+U+rVV10 relaxation, 4 runs (spin-polarised): from 27 s (12 atoms, 36 k-points, 9 steps) to 29 s (24 atoms, 72 k-points, 2 steps) on 16 vCPUs, summing to 1.9 min.", "r²SCAN+U+rVV10 single point with band energies, 4 runs (12 atoms, 144 k-points, spin-polarised): from 22 s (bands at 30 k-points) to 37 s (bands at 141 k-points) on 16 vCPUs (Intel Xeon), summing to 1.9 min.", "Together these used 99 vCPU-minutes."]}}